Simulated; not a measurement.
{"formula": "La3Y5Se8", "space_group": "R-3m", "property": "band gap", "method": {"name": "HSE06, without phonons or spin–orbit coupling", "program": "dft", "known_error": "In our tests HSE06 closed several narrow gaps, of up to 0.3 eV, and an optical one of 0.75 eV. A zero can also be false where the real crystal has a lower symmetry."}, "notes": ["The calculation keeps the crystal's symmetry, so it could miss a gap that needs orbitals or charges to order, or atoms to pair."], "values": {"band_gap_eV": 0.0}, "structure": {"cell": {"a": 8.256, "c": 20.535}, "sites": [["La", "9d", 0.5, 0, 0.5], ["Y", "3a", 0, 0, 0], ["Y", "3b", 0, 0, 0.5], ["Y", "9e", 0.5, 0, 0], ["Se", "6c", 0, 0, 0.2565], ["Se", "18h", 0.1625, 0.8375, 0.5876]], "relaxed_in": "r²SCAN+rVV10", "starting_structure": "a calculated one from the Alexandria database"}, "ground_state": {"method": "r²SCAN+rVV10", "program": "dft", "energy_above_hull_meV_per_atom": 9, "band_gap_eV": 0.0, "magnetic_order": "none"}, "run_times": {"this_property": ["HSE06 single point with band energies (16 atoms, 50 k-points, bands at 9 k-points): 64 s on 16 vCPUs (AMD EPYC)."]}}